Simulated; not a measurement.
{"molecule": "FeH(CO)", "what": "The cross section and rate for the ionisation of carbonylhydridoiron by electrons, with its polarisability, in the gas", "formula": "CHFeO", "ligands": {"CO": "carbonyl"}, "about": "Each species is calculated as one molecule in vacuum, in its lowest form found. Molecules are chosen to fill series, and some have never been made.", "series": ["The ions of MH(CO), in the gas", "The ions of Fe(CO)X, in the gas", "The ions of FeHₙ(CO), in the gas", "The ions of FeH(CO)ₙ, in the gas"], "method": {"structure": "The lowest form found of the neutral, a quartet, from starts that the learned potential OrbMol-v2 proposed. It was relaxed in ωB97X-D3(BJ), in PySCF.", "cross_section": "The binary-encounter-Bethe (BEB) model of Kim and Rudd (Phys. Rev. A 50, 3954), a formula with no fitted constant, on the binding and kinetic energies of Hartree–Fock orbitals from PySCF 2.15.1. Those are in def2-TZVP. The level with the largest share (95%) of the orbital that ωB97X-D3(BJ)'s ion lacks is moved to ωB97M-V's vertical ionisation energy, as is any that lies above that, and the others keep Hartree–Fock's energies, which are often too deep. The rates depend strongly on those levels, so they're rougher than the peak. It's the total over all the ions that a collision gives, but leaves out excitation followed by autoionisation. Orbitals of like energies are listed together. Atoms beyond Ne have that basis uncontracted, and SBKJC core potentials, after Huo and Kim (Chem. Phys. Lett. 319, 576). Ionisation from those cores is left out.", "on_G₀W₀'s_levels": "The same sum, on ωB97X-D3(BJ)'s orbitals in that basis, with their binding energies from PySCF's G₀W₀ (density-fitted, by analytic continuation), and with no level moved. Each estimates a band of the photoelectron spectrum, without spin–orbit coupling, though beyond about 20 eV a real band often breaks up into satellites. Levels that DFT puts deeper than 40 eV only keep DFT's energies, and are marked so. A level's make-up is Löwdin's, in the free atoms' orbitals. Each spin has levels of its own, which only roughly stand for the ion's multiplets.", "dipole_and_polarisability": "ωB97M-V without its VV10 term, in PySCF, with all electrons in x2c-TZVPPall and diffuse functions. The polarisability is the electronic part alone, from the dipole in small static fields."}, "checks_against_measurements": ["On 1 measured peak cross section of a transition metal's compound, BEB on Hartree–Fock's levels is off by 0.30 Å² (2.0%), but that is too few to judge. BEB on G₀W₀'s levels is off by 9.7%.", "The rates, and the cross sections away from the peak, aren't checked.", "On 23 measured first photoelectron bands of transition metals' compounds (mostly closed shells), G₀W₀ is off by a mean of 0.25 eV (2.6%) and at most 0.7 eV, which passes the limit of 5% that was set beforehand. Their deeper levels aren't checked.", "On 16 measured polarisabilities (of hydrides, halides, three metallocenes and OsO4), ωB97M-V is off by a mean of 0.31 Å³ (3.6%), which passes the limit of 6% that was set beforehand, as do its trends. It had no case like this one, so this counts as unchecked."], "doubts": ["Some of these results are doubtful; see the notes after them."], "vertical_ionisation_energy_eV": {"ωB97M-V": 8.49, "PBE0-D3(BJ)": 8.54, "r²SCAN-D4": 8.85, "B2GP-PLYP-D3(BJ)": 8.68, "CCSD(T)": 8.4}, "Hartree–Fock_orbitals_[binding_eV,kinetic_eV,electrons]": [[8.3, 103.4, 2, "moved to the ionisation energy"], [10.4, 18.0, 1], [11.2, 17.3, 1], [14.5, 97.5, 1], [15.7, 68.9, 2], [17.6, 178.1, 2], [17.7, 49.6, 1], [17.7, 55.1, 2], [18.7, 200.2, 2], [18.9, 122.2, 1], [21.1, 76.1, 1], [21.8, 66.3, 1], [39.9, 76.3, 1], [40.7, 78.7, 1], [68.9, 102.5, 3], [81.0, 105.6, 3], [110.3, 55.8, 1], [120.6, 56.9, 1], [308.6, 436.1, 2], [561.2, 794.4, 2]], "BEB_cross_section_Å²": {"10 eV": 0.124, "12 eV": 0.472, "15 eV": 1.13, "20 eV": 2.26, "30 eV": 4.14, "50 eV": 5.78, "70 eV": 6.28, "100 eV": 6.37, "200 eV": 5.52, "500 eV": 3.57, "1000 eV": 2.26}, "its_peak": {"eV": 90, "Å²": 6.39}, "BEB_rate_coefficient_for_Maxwellian_electrons_m³_per_s": {"kT = 2 eV": {"value": 2.3e-16, "with_the_methods'_highest_and_lowest_ionisation_energies": [2e-16, 2.4e-16]}, "kT = 3 eV": {"value": 1.6e-15, "with_the_methods'_highest_and_lowest_ionisation_energies": [1.5e-15, 1.6e-15]}, "kT = 5 eV": {"value": 8.9e-15, "with_the_methods'_highest_and_lowest_ionisation_energies": [8.5e-15, 9.1e-15]}, "kT = 10 eV": {"value": 4.3e-14, "with_the_methods'_highest_and_lowest_ionisation_energies": [4.2e-14, 4.4e-14]}}, "on_G₀W₀'s_levels": {"G₀W₀_levels_[binding_eV,kinetic_eV,electrons,make-up]": [[8.1, 143.5, 2, "80% Fe 3d"], [9.4, 36.1, 1, "49% H 1s, 37% Fe 4s"], [9.8, 20.6, 1, "74% H 1s"], [10.4, 178.2, 2, "93% Fe 3d"], [10.6, 125.9, 1, "60% Fe 3d"], [11.9, 194.2, 2, "100% Fe 3d"], [16.0, 52.2, 1, "27% C 2p, 26% C 2s"], [16.1, 67.2, 1, "25% O 2p, 23% C 2p"], [16.3, 54.7, 4, "66% O 2p, 30% C 2p"], [19.4, 68.6, 2, "48% O 2p, 24% C 2s"], [35.2, 78.8, 2, "57% O 2s"], [61.2, 102.6, 3, "100% Fe 3p", "DFT's"], [64.7, 104.0, 1, "99% Fe 3p", "DFT's"], [66.1, 104.2, 2, "100% Fe 3p", "DFT's"], [96.6, 55.7, 1, "98% Fe 3s", "DFT's"], [100.8, 56.3, 1, "98% Fe 3s", "DFT's"], [283.0, 435.4, 2, "99% C 1s", "DFT's"], [525.5, 793.7, 2, "100% O 1s", "DFT's"]], "BEB_cross_section_Å²": {"10 eV": 0.193, "12 eV": 0.741, "15 eV": 1.59, "20 eV": 3.03, "30 eV": 5.18, "50 eV": 7.03, "70 eV": 7.61, "100 eV": 7.71, "200 eV": 6.71, "500 eV": 4.35, "1000 eV": 2.77}, "its_peak": {"eV": 90, "Å²": 7.73}, "BEB_rate_coefficient_for_Maxwellian_electrons_m³_per_s": {"kT = 2 eV": 3.5e-16, "kT = 3 eV": 2.3e-15, "kT = 5 eV": 1.2e-14, "kT = 10 eV": 5.5e-14}, "agreement": "Its first level, at 8.08 eV, is 5% below ωB97M-V's vertical ionisation energy. Its peak is 21% above that on Hartree–Fock's levels, and its rate at kT = 3 eV is 43% above theirs."}, "in_ωB97M-V": {"dipole_moment_D": 1.73, "mean_polarisability_Å³": 7.86}, "atoms_in_ωB97X-D3(BJ)_Å": "Fe 0.000 0.000 0.000; H -1.141 -1.032 -0.528; C 1.294 1.170 0.599; O 2.093 1.896 0.970", "notes_on_the_results": {"doubts": ["In the reference determinant of B2GP-PLYP-D3(BJ), FeH(CO) is a mixture of spins (⟨S²⟩ is 4.07, against 3.75 for a pure quartet), which makes B2GP-PLYP-D3(BJ) less sure."]}, "run_times": ["ωB97X-D3(BJ) relaxations of a neutral species, with its vibrations, and its single points in four functionals and with spin–orbit coupling, and its ions at that structure, its Hartree–Fock orbitals and its dipole in small fields, in PySCF (4 atoms): 431 s on 4 vCPUs (AMD EPYC).", "ωB97X-D3(BJ) single points of a neutral and its cation, with the neutral's Hartree–Fock orbitals and G0W0 levels, in PySCF (4 atoms): 49 s on 4 vCPUs (Intel Xeon)."]}